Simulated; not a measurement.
{"formula": "NpB12H12", "space_group": "P1", "property": "effective masses", "method": {"name": "r²SCAN without spin–orbit coupling or phonons, as the bare bands' conductivity masses, averaged over each edge's carriers at 300 K", "program": "The DFT code and BoltzTraP2 26.3.1"}, "notes": ["A carrier's mass is the harmonic mean over directions.", "The distance to the next band is the least at one k-point, among the states within 0.1 eV of the edge.", "A density-of-states mass is that of one band with both spins which would hold as many carriers.", "The moments are held in their order, which a real crystal may have lost at 300 K. Another order, even of nearly the same energy, can halve or double a heavy mass.", "Values are capped at 50 mₑ. A heavier mass is only rough, and the interpolation's noise can make it far too light.", "In reality an actinide's 5f bands are much changed by spin–orbit coupling and by correlation, which are left out, so the figures for any edge that is made of them are only a rough guide.", "Coordinates of k are in the reciprocal axes of the conventional cell.", "The remaining notes are on the crystal's structure and ground state.", "A partly filled 5f shell has several states in r²SCAN, and a calculation can end in one that is up to 0.1 eV per atom above the lowest, with another gap and another ranking of the magnetic orders. An order of the 5f electrons can distort a crystal far more here than it really does: in our tests it strained a cubic one by 3.5%.", "The ground state's moments on neptunium are the spins alone, without the orbital moments that spin–orbit coupling brings. The real moments on neptunium, and their order, may be quite different, or they may vanish.", "r²SCAN puts the filled 5f levels of neptunium too high and the empty ones too low, so the real gap may be much wider than r²SCAN's.", "r²SCAN can choose the wrong magnetic order, or give one to a crystal that really has none."], "caution": "Some of these results are doubtful; see the notes after them.", "structure": {"cell": {"a": 6.836, "b": 12.146, "c": 13.164, "alpha": 62.69, "beta": 75.09, "gamma": 88.75}, "sites": [["Np", "1a", 0, 0, 0], ["Np", "1a", 0.2445, 0.5657, 0.5], ["Np", "1a", 0.4994, 0.5003, 0.9993], ["Np", "1a", 0.7457, 0.0843, 0.5007], ["B", "1a", 0.0062, 0.1718, 0.2546], ["B", "1a", 0.014, 0.1796, 0.7499], ["B", "1a", 0.0182, 0.293, 0.6032], ["B", "1a", 0.0323, 0.2291, 0.0163], ["B", "1a", 0.0762, 0.0375, 0.7485], ["B", "1a", 0.0798, 0.2193, 0.5123], ["B", "1a", 0.0827, 0.3344, 0.163], ["B", "1a", 0.097, 0.3696, 0.0161], ["B", "1a", 0.1145, 0.0622, 0.6003], ["B", "1a", 0.1764, 0.2269, 0.1104], ["B", "1a", 0.1795, 0.7795, 0.1558], ["B", "1a", 0.2288, 0.293, 0.6583], ["B", "1a", 0.2594, 0.6386, 0.2485], ["B", "1a", 0.2644, 0.1367, 0.7476], ["B", "1a", 0.2705, 0.3164, 0.5116], ["B", "1a", 0.2733, 0.6737, 0.1], ["B", "1a", 0.3257, 0.7786, 0.2498], ["B", "1a", 0.3267, 0.0631, 0.6556], ["B", "1a", 0.3285, 0.1741, 0.5097], ["B", "1a", 0.3445, 0.8361, 0.0106], ["B", "1a", 0.3758, 0.9015, 0.1016], ["B", "1a", 0.4182, 0.6234, 0.6617], ["B", "1a", 0.4225, 0.2202, 0.5993], ["B", "1a", 0.4751, 0.6083, 0.1609], ["B", "1a", 0.4902, 0.785, 0.6081], ["B", "1a", 0.4923, 0.6741, 0.7538], ["B", "1a", 0.5087, 0.6721, 0.2523], ["B", "1a", 0.5297, 0.731, 0.0141], ["B", "1a", 0.5739, 0.7146, 0.5154], ["B", "1a", 0.5763, 0.5354, 0.7508], ["B", "1a", 0.5816, 0.8349, 0.162], ["B", "1a", 0.593, 0.8715, 0.0148], ["B", "1a", 0.6247, 0.5607, 0.602], ["B", "1a", 0.6765, 0.7293, 0.107], ["B", "1a", 0.6816, 0.281, 0.1541], ["B", "1a", 0.6952, 0.7955, 0.6641], ["B", "1a", 0.7469, 0.82, 0.5174], ["B", "1a", 0.748, 0.6425, 0.7517], ["B", "1a", 0.7572, 0.1395, 0.2492], ["B", "1a", 0.7747, 0.1739, 0.1], ["B", "1a", 0.8258, 0.2802, 0.2487], ["B", "1a", 0.8292, 0.6814, 0.5133], ["B", "1a", 0.8297, 0.572, 0.6586], ["B", "1a", 0.8492, 0.3361, 0.0097], ["B", "1a", 0.8794, 0.4021, 0.1004], ["B", "1a", 0.9065, 0.7324, 0.6052], ["B", "1a", 0.9237, 0.1337, 0.6596], ["B", "1a", 0.9731, 0.1071, 0.1636], ["H", "1a", 0.0027, 0.0004, 0.1892], ["H", "1a", 0.0029, 0.7959, 0.1759], ["H", "1a", 0.0091, 0.9373, 0.833], ["H", "1a", 0.0163, 0.2515, 0.4269], ["H", "1a", 0.0622, 0.1117, 0.3423], ["H", "1a", 0.072, 0.9822, 0.5774], ["H", "1a", 0.0766, 0.7725, 0.5849], ["H", "1a", 0.1117, 0.2145, 0.9311], ["H", "1a", 0.1391, 0.5563, 0.3325], ["H", "1a", 0.1691, 0.6169, 0.0751], ["H", "1a", 0.1901, 0.3899, 0.1881], ["H", "1a", 0.2125, 0.4535, 0.9318], ["H", "1a", 0.2443, 0.5842, 0.6836], ["H", "1a", 0.2537, 0.7953, 0.3345], ["H", "1a", 0.2648, 0.3731, 0.6829], ["H", "1a", 0.2851, 0.8925, 0.9241], ["H", "1a", 0.33, 0.1084, 0.8321], ["H", "1a", 0.339, 0.0063, 0.0774], ["H", "1a", 0.3445, 0.4142, 0.4258], ["H", "1a", 0.3477, 0.2045, 0.094], ["H", "1a", 0.3692, 0.8579, 0.589], ["H", "1a", 0.3716, 0.67, 0.8407], ["H", "1a", 0.4341, 0.9806, 0.6759], ["H", "1a", 0.4382, 0.1713, 0.4238], ["H", "1a", 0.5053, 0.2982, 0.1731], ["H", "1a", 0.506, 0.5019, 0.1859], ["H", "1a", 0.5121, 0.7426, 0.4301], ["H", "1a", 0.5178, 0.4336, 0.835], ["H", "1a", 0.568, 0.6116, 0.3389], ["H", "1a", 0.5974, 0.4802, 0.5766], ["H", "1a", 0.6008, 0.253, 0.5728], ["H", "1a", 0.6049, 0.7174, 0.9281], ["H", "1a", 0.6344, 0.0589, 0.333], ["H", "1a", 0.6706, 0.1173, 0.0748], ["H", "1a", 0.6891, 0.8906, 0.1868], ["H", "1a", 0.7067, 0.957, 0.9308], ["H", "1a", 0.7209, 0.877, 0.6893], ["H", "1a", 0.7464, 0.0975, 0.6853], ["H", "1a", 0.7517, 0.2991, 0.3323], ["H", "1a", 0.7928, 0.3936, 0.9223], ["H", "1a", 0.8119, 0.6168, 0.8366], ["H", "1a", 0.8135, 0.9199, 0.4331], ["H", "1a", 0.8442, 0.5074, 0.0751], ["H", "1a", 0.8486, 0.7085, 0.0889], ["H", "1a", 0.8994, 0.1813, 0.8355], ["H", "1a", 0.912, 0.3759, 0.582], ["H", "1a", 0.9454, 0.6823, 0.4271], ["H", "1a", 0.9467, 0.4941, 0.6818]], "relaxed_in": "r²SCAN", "starting_structure": "a guess, made by putting other elements into another crystal's structure, and relaxing or resizing it with learned potentials"}, "values": {"electron_mass_mₑ": 32, "electron_masses_by_direction_mₑ": {"at 15° from the normal to the ab plane": 21, "at 17° from the normal to the ac plane": 36, "at 11° from a": "over 50"}, "electron_density_of_states_mass_mₑ": 11, "effective_density_of_conduction_states_at_300_K_per_cm3": 9.2e+20, "conduction_bottom_at": "zone-boundary point k = (0.5, 0.5, 0.5)", "distance_to_the_next_conduction_band_of_its_spin_eV": 0.0, "distance_to_the_conduction_bottom_of_the_other_spin_eV": 0.17, "hole_mass_mₑ": "over 50", "hole_masses_by_direction_mₑ": {"along a": 42, "at 14° from c": "over 50", "normal to the ac plane": "over 50"}, "hole_density_of_states_mass_mₑ": 12, "effective_density_of_valence_states_at_300_K_per_cm3": 1e+21, "valence_top_at": "zone-boundary point k = (0.5, 0, 0.5)", "distance_to_the_next_valence_band_of_its_spin_eV": 0.02, "distance_to_the_valence_top_of_the_other_spin_eV": "over 3"}, "ground_state": {"method": "r²SCAN", "program": "dft", "energy_above_hull_meV_per_atom": 0, "magnetic_order": "ferromagnetic", "kind_of_order_is_decided_in_this_method": false}, "notes_on_the_results": {"notes": ["Electrons, whose edge lies at the zone-boundary point k = (0.5, 0.5, 0.5): 20.8 mₑ at 15° from the normal to the ab plane, 35.7 at 17° from the normal to the ac plane and 60 at 11° from a, with a harmonic mean of 32.4. Their density-of-states mass, that of one band with both spins which would hold as many carriers as all their valleys do, is 11.0 mₑ. At the edge's own wavevector, the next band of its spin lies 0.03 eV higher. Among the states within 0.1 eV of the edge, that vertical distance falls to zero. The other spin's edge lies about 0.17 eV higher.", "The valence band comes within 0.02 eV of its top at the zone-boundary point k = (0.5, 0.5, 0.5) too.", "Holes, whose edge lies at the zone-boundary point k = (0.5, 0, 0.5): 41.7 mₑ along a, 680 at 14° from c and 1000 normal to the ac plane, with a harmonic mean of 110. Their band comes within 0.02 eV of that edge at the zone-boundary point k = (0.5, 0.5, 0.5), where the gap counts as direct. Their density-of-states mass, that of one band with both spins which would hold as many carriers as all their valleys do, is 11.8 mₑ. At the edge's own wavevector, the next band of its spin lies 0.02 eV lower. Among the states within 0.1 eV of the edge, that vertical distance is no smaller. The other spin's edge lies about 5.17 eV lower.", "HSE06 puts the conduction bottom at zone-boundary point k = (0.5, −0.5, 0), so the electrons' masses may differ from these.", "HSE06 puts the valence top at zone-boundary point k = (0.5, −0.5, 0), so the holes' masses may differ from these.", "The gap of these bands, 0.57 eV, is well under HSE06's, 1.69, so their edges may be other states than the real ones, or have other shapes.", "The interpolation failed our checks on a uniform k-mesh of 60 points, so these masses are from one of 200, with any finer points near the band edges.", "The remaining notes are on the crystal's structure and ground state.", "The crystal's relaxation began in space group P31c with 50 atoms in the primitive cell, and didn't keep that symmetry.", "The magnetic order is undecided, since the lowest states are too close to rank with confidence."], "on_the_method": {"known_error": "We have no test on magnets or on bands as narrow as its electrons' and holes', whose masses depend strongly on the functional, and whose real carriers often hop as small polarons."}}, "run_times": {"this_property": ["r²SCAN single point with band energies, 13 runs (100 atoms, 72 k-points, spin-polarised): from 8.8 min (bands at 7 k-points) to 78 min (bands at 343 k-points) on 16 vCPUs, summing to 8.3 h.", "BoltzTraP2, band interpolation and Boltzmann transport, 2 runs (100 atoms, 21 bands): 6 s (137 irreducible k-points) and 14 s (881 irreducible k-points) on 4 vCPUs.", "Together these used 132 vCPU-hours."]}}